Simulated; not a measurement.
{"formula": "Ba2NiPoO6", "space_group": "C2/m", "property": "altermagnetism and spin splitting", "method": {"name": "r²SCAN+U (U = 2.4 eV on Ni)", "program": "dft", "known_error": "Its classing of a given order agreed with a second analysis for all 137 antiferromagnets in our tests, so it is as sure as the calculated order and structure."}, "notes": ["These values belong to the calculated collinear order, which may well not be the real one, and another order would have others.", "The values leave out spin–orbit coupling.", "The remaining notes are on the crystal's structure and ground state.", "Nearly all the compounds of Po from which the hull is built are copies of like elements' compounds, so a missing competing phase is likelier than usual.", "In our tests on oxides of divalent Mn or Ni, the gap in r²SCAN with a U was mostly too narrow, by up to 1.8 eV.", "r²SCAN+U can choose the wrong magnetic order, or give one to a crystal that really has none."], "values": {"is_altermagnet": false, "largest_spin_moment_within_a_sphere_μB": 1.65}, "structure": {"cell": {"a": 10.236, "b": 5.9, "c": 10.481, "beta": 110.71}, "sites": [["Ba", "4i", 0.1268, 0, 0.379], ["Ba", "4i", 0.2761, 0, 0.8488], ["Ni", "4i", 0.4149, 0, 0.218], ["Po", "2a", 0, 0, 0], ["Po", "2d", 0, 0.5, 0.5], ["O", "4i", 0.2147, 0, 0.0885], ["O", "4i", 0.3777, 0, 0.6159], ["O", "8j", 0.0103, 0.2416, 0.8631], ["O", "8j", 0.1191, 0.2663, 0.6349]], "relaxed_in": "r²SCAN+U (U = 2.4 eV on Ni)", "starting_structure": "a guess, made by putting other elements into another crystal's structure, with its cell estimated from like compounds, by learned potentials and a fit to DFT's volumes"}, "ground_state": {"method": "r²SCAN+U", "program": "dft", "energy_above_hull_meV_per_atom": 16, "magnetic_order": "antiferromagnetic"}, "notes_on_the_results": {"notes": ["In the calculated order, spins are parallel out to 5.43 Å, and opposed in all of the Ni–Ni pairs at 5.48 Å and in all at 5.54 Å. The real crystal's pattern can be another.", "It isn't an altermagnet, since a translation takes one spin's atoms to the other's, which makes the two spins' bands the same at every k-point. None of the orders that were searched is one.", "The remaining notes are on the crystal's structure and ground state.", "The crystal's relaxation began in space group R-3m with 20 atoms in the primitive cell, and didn't keep that symmetry.", "The crystal lies 16 meV per atom above another structure of this formula, one built by analogy with a form of Ba₂NiUO₆, in space group Fm-3m."]}}